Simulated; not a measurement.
{"formula": "Ba8RhCuAu2", "space_group": "P2/m", "property": "electric field gradients and quadrupole couplings", "method": {"name": "r²SCAN", "program": "dft", "known_error": "These runs use's own PAW data, which differ from the ground state's."}, "notes": ["The gradients are for atoms at rest. Vzz is the tensor's principal value of largest size. A coupling is the size of eQVzz/h, for the isotope's tabulated quadrupole moment Q (Stone, IAEA, INDC(NDS)-0833, 2021). A site's number counts its element's sites in the structure's order.", "Spin–orbit coupling is left out, which can move the gradients at and beside Au. In our tests it moved some heavy elements' by next to nothing, and Bi's in Bi₂Se₃ by over half.", "At Ba1, Ba2, Ba3, Rh and Cu, a coarser mesh of k-points may change the gradient by up to a quarter, or by 0.04 × 10²¹ V/m² where it is small."], "caution": "Some of these results are doubtful; see the notes after them.", "values": {"sites": {"Ba1": {"Vzz_1e21_V_per_m2": 4.72, "asymmetry": 0.8, "isotope": "137Ba", "quadrupole_coupling_size_MHz": 26.9, "highest_NQR_line_MHz": 14.8}, "Ba2": {"Vzz_1e21_V_per_m2": 4.7, "asymmetry": 0.31, "isotope": "137Ba", "quadrupole_coupling_size_MHz": 26.8, "highest_NQR_line_MHz": 13.6}, "Ba3": {"Vzz_1e21_V_per_m2": 4.82, "asymmetry": 0.68, "isotope": "137Ba", "quadrupole_coupling_size_MHz": 27.5, "highest_NQR_line_MHz": 14.8}, "Rh": {"Vzz_1e21_V_per_m2": -1.12, "asymmetry": 0.64}, "Cu": {"Vzz_1e21_V_per_m2": -1.51, "asymmetry": 0.97, "isotope": "63Cu", "quadrupole_coupling_size_MHz": 8.01, "highest_NQR_line_MHz": 4.58}, "Au": {"Vzz_1e21_V_per_m2": 6.78, "asymmetry": 0.4, "Vzz_axis": "along b", "isotope": "197Au", "quadrupole_coupling_size_MHz": 89.7, "highest_NQR_line_MHz": 46.0}}}, "structure": {"cell": {"a": 7.623, "b": 9.538, "c": 7.689, "beta": 89.95}, "sites": [["Ba", "2m", 0.2767, 0, 0.2935], ["Ba", "2n", 0.2914, 0.5, 0.3081], ["Ba", "4o", 0.2015, 0.2366, 0.8141], ["Rh", "1a", 0, 0, 0], ["Cu", "1b", 0, 0.5, 0], ["Au", "2l", 0.5, 0.2465, 0.5]], "relaxed_in": "r²SCAN", "starting_structure": "a calculated one from the Alexandria database"}, "ground_state": {"method": "r²SCAN", "program": "dft", "energy_above_hull_meV_per_atom": 22, "magnetic_order": "none"}, "notes_on_the_results": {"notes": ["By Löwdin's projections in the DFT code, Au's d orbitals hold 9.70 electrons, and dxy + dx²−y² − (dxz + dyz)/2 − dz² is 0.00, with z along the axis of Vzz. These counts move charge from anions to cations, so they compare only between sites with like neighbours, and to about 0.03 electron. A positive imbalance makes Vzz more positive, but uneven p orbitals, which aren't counted, often outweigh it.", "The gradient at Au is less sure than the known error says. Those of linear gold(I) were 11 to 38% too small, and those of square-planar gold(III) up to 1.9 mm/s off, most of all where the measured one is near zero.", "Where the asymmetry is near 1, Vzz's sign and axis say little."]}, "run_times": {"this_property": ["r²SCAN single point with electric field gradients (12 atoms, 360 k-points): 47 s on 16 vCPUs (Intel Xeon).", "r²SCAN single point with electric field gradients on a coarser k-mesh as a check (12 atoms, 160 k-points): 1.7 min on 4 vCPUs (Intel Xeon).", "r²SCAN single point (12 atoms, 160 k-points): 22 s on 16 vCPUs (AMD EPYC).", "Together these used 25 vCPU-minutes."]}}